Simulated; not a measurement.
{"formula": "Nb14WPd", "space_group": "Cmmm", "property": "Bader charges", "method": {"name": "r²SCAN, with Bader's analysis of the density", "program": "our DFT code", "known_error": "In our tests on over 100 crystals, our DFT code's and VASP's mean charges of an element differed by 0.01 e in the median, and by about 0.3 e at most, in perchlorates, where our DFT code's match a calculation with all the electrons."}, "notes": ["Sites are numbered by element in the order of the structure's list, and are given only where an element's atoms differ by 0.05 e or more.", "A Bader charge is not an oxidation state: in a salt it's usually smaller, and in an alloy it also counts how the atoms share the space.", "Our own script averages the atoms' charges, and gives any maximum of the density on a bond between two like atoms of a non-metal or metalloid to those atoms.", "Electrons between the atoms, as in an electride, count as an atom's unless the density has a maximum there.", "The values leave out spin–orbit coupling."], "structure": {"cell": {"a": 6.558, "b": 9.406, "c": 9.14}, "sites": [["Nb", "2a", 0, 0, 0], ["Nb", "2b", 0.5, 0, 0], ["Nb", "4e", 0.25, 0.25, 0], ["Nb", "4f", 0.25, 0.25, 0.5], ["Nb", "8n", 0, 0.2492, 0.2532], ["Nb", "8o", 0.2564, 0, 0.2537], ["W", "2c", 0.5, 0, 0.5], ["Pd", "2d", 0, 0, 0.5]], "relaxed_in": "r²SCAN", "starting_structure": "a calculated one from the Alexandria database"}, "values": {"mean_charges_e": {"Nb": 0.16, "W": -0.89, "Pd": -1.3}, "charges_of_unlike_sites_e": {"Nb1": 0.02, "Nb2": -0.03, "Nb3": 0.04, "Nb4": 0.43, "Nb5": 0.08, "Nb6": 0.24}, "mean_basin_volumes_Å3": {"Nb": 17.2, "W": 20.8, "Pd": 20.1}}, "ground_state": {"method": "r²SCAN", "program": "our DFT code", "energy_above_hull_meV_per_atom": 21, "magnetic_order": "none"}, "run_times": {"this_property": ["Our DFT code, r²SCAN single point with Bader charges (16 atoms, 800 k-points): 39 s on 16 vCPUs (AMD EPYC)."]}}